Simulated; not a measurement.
{"formula": "Ba3SrIr2O9", "space_group": "C2/c", "property": "vacancy", "of": {"defect": "Sr vacancy", "charge": 0}, "method": {"name": "r²SCAN supercell, relaxed in a fixed cell", "program": "dft", "known_error": "In 25 pure metals the vacancy's energy was 0.3 eV from the measured one on average and up to 1.1 eV off, and five vacancies other than O's in compounds with a gap were 0.2 to 1.1 eV too low; no alloy or metallic compound was checked, and of magnetic compounds only two oxides, whose O vacancies were 0.3 and 0.9 eV too high."}, "notes": ["Only the neutral defect was calculated, though in a crystal with a gap a charged one may cost less.", "The values leave out spin–orbit coupling.", "The remaining notes are on the crystal's structure and ground state.", "The magnetic orders were compared without spin–orbit coupling, which is strong on Ir, and can change which is lowest.", "r²SCAN can choose the wrong magnetic order, or give one to a crystal that really has none."], "caution": "The crystal's structure or ground state is in some doubt; see the notes after the results.", "structure": {"cell": {"a": 6.029, "b": 10.322, "c": 14.891, "beta": 92.95}, "sites": [["Ba", "4e", 0, 0.0098, 0.25], ["Ba", "8f", 0.0076, 0.3331, 0.5899], ["Sr", "4a", 0, 0, 0], ["Ir", "8f", 0.0229, 0.336, 0.1663], ["O", "4e", 0, 0.4912, 0.25], ["O", "8f", 0.0444, 0.1817, 0.095], ["O", "8f", 0.1784, 0.4083, 0.4239], ["O", "8f", 0.2311, 0.0904, 0.8933], ["O", "8f", 0.2287, 0.2613, 0.2649]], "relaxed_in": "r²SCAN", "starting_structure": "a calculated one from the Materials Project"}, "values": {"formation_energy_with_its_atom_put_in_its_element_eV": null, "element_as": null, "change_of_net_moment_muB": null}, "ground_state": {"method": "r²SCAN", "program": "dft", "energy_above_hull_meV_per_atom": 13, "magnetic_order": "antiferromagnetic"}, "notes_on_the_results": {"notes": ["Its energy isn't settled. It changes the moments of atoms over 5.9 Å away by up to 0.5 μB, so the supercell has left the crystal's magnetic state. In a supercell of 120 atoms that repeats every 12.0 Å, the calculation gave 6.05 eV for the vacancy, against fcc Sr (space group Fm-3m, ferromagnetic in r²SCAN, unlike the real metal; the moments lower that metal by about 8 meV per Sr atom). Relaxed again without the vacancy, the supercell stays 0.11 eV above the undistorted crystal, so the vacancy is set against the undistorted one, with only 0.05 eV taken off for that. The cell's net moment changed by 2.81 μB. A lone vacancy's energy in this crystal may be very different, so nothing here counts as a value. A learned potential (PET-OMat) gave DFT its first guess. Four further starting structures for DFT had a new bond between two of the vacancy's anions. One of those gave the lowest form, though those anions moved apart again.", "The remaining notes are on the crystal's structure and ground state.", "Without a U, the gap in r²SCAN of a compound with moments on an open d shell can be several times too narrow.", "By the formula's charges, its Ir has four 5d electrons, and in an octahedron spin–orbit coupling usually leaves such an ion with no moment (J = 0). So the real crystal may well have no moments on Ir, and no order of them. In our tests K₂OsBr₆ and Ba₂YIrO₆ kept their moments even with the coupling, though both are really non-magnetic (Warzanowski et al., doi:10.1103/PhysRevB.108.125120, 2023; and Hammerath et al., arXiv:1707.06027, 2017)."]}, "run_times": {"this_property": ["Choice of a supercell: 1 s on 16 vCPUs (AMD EPYC).", "The learned potential PET-OMat, relaxations of a supercell with a vacancy (119 atoms, 1 defect position): 4.2 min on 16 vCPUs (AMD EPYC).", "r²SCAN relaxation in a fixed cell, 6 runs (12 k-points, spin-polarised): from 3.1 min (119 atoms, 5 steps) to 20 min (119 atoms, 25 steps) on 16 vCPUs (AMD EPYC), summing to 73 min.", "r²SCAN single point, 4 runs (spin-polarised): from 25 s (60 atoms, 24 k-points) to 9.4 min (119 atoms, 81 k-points) on 16 vCPUs (AMD EPYC), summing to 14 min.", "r²SCAN single point, 3 runs (81 k-points, spin-polarised): from 11 min (119 atoms) to 12 min (120 atoms) on 32 vCPUs (AMD EPYC), summing to 34 min.", "Together these used 42 vCPU-hours.", "Its runs, timed or not, include those on the perfect crystal, but not any shared ones behind its element's energy."]}}